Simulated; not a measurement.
{"material": "amorphous Hf₄₀Ta₂₃Te₃₇ oxide", "family": "optical oxide films and glasses", "design": {"base": "Hf", "second": "Ta", "second_percent": 23, "third": "Te", "third_percent": 37, "fourth": null, "fourth_percent": 0}, "nominal_atomic_percent": {"Hf": 12.84, "O": 67.9, "Ta": 7.38, "Te": 11.88}, "method": "The learned potential PET-MAD-S 1.6 cooled 6 melts of about 102 atoms (starting temperature 4200 to 4500 K) at 93 to 98 K/ps, with its pressure corrected to DFT's, to 45% of their starting temperature, and then to 300 K in a few ps. r²SCAN+rVV10 then relaxed each glass's atoms and volume at 0 K. Springs kept the hot anions from pairing. So fast a quench leaves more disorder than a real glass has, and the composition may really crystallise or unmix. VASP then calculated the cells in r²SCAN+rVV10 at one k-point, without spin. A cell counts as relaxed if no force is over 0.15 eV/Å. A learned potential proposes how the ions follow a strain or a field, and directions in which it slides are pinned. That can leave one cell's modulus a fifth too high. The moduli are Voigt's averages, an upper bound. Neighbours are counted within 1.32 times the cation's usual distance to its three nearest anions, and their means are over the cations. The mean bond length averages each kind of bond's median. The formation energy is from the elements' crystals and molecules, whose runs had their own cutoff and k-meshes, with no correction. The electrons' responses are plain r²SCAN's. The spectrum is of independent electrons on a finer mesh, with the empty bands raised by HSE06's shift. Tauc's line is fitted where α is 30,000 to 200,000 per cm, and no gap is given where it ends well below the cells' lowest transitions. The index is at 633 nm, from ε∞ in a finite field, with that spectrum's dispersion.", "check_against_measurements": {"summary": "Against measurements on dense films and bulk glasses of oxides and oxynitrides, this method's mean error, and its root-mean-square error in a change, were: density 1% low and 5% (45 cases); Young's modulus 18% low and 21% (29 cases); index 1% high and 3% (34 cases); dielectric constant κ 3% low and 37% (76 cases); Tauc gap 13% low and 23% (31 cases, and 1 with no value). Over amorphous materials of all sorts, they were 1% high and 2% for 50 bond lengths, and 1% high and 13% for 53 coordination numbers. No formation energy or thermal conductivity was compared.", "properties": {"density": {"bar": "met", "least_change_taken_as_resolved": "12%"}, "Young's modulus": {"bar": "missed, with an error in a change of 21% (23% among films), against a bar of 11% and 64% for predicting no change", "least_change_taken_as_resolved": "26%"}, "refractive index": {"bar": "missed, with an error in a change of 4.1% among films, against a bar of 3.5% and 19% for predicting no change", "least_change_taken_as_resolved": "7%"}, "dielectric constant κ": {"bar": "missed, with an error in a change of 37% (45% among films), against a bar of 15% and 90% for predicting no change", "least_change_taken_as_resolved": "57%"}, "Tauc gap": {"bar": "missed, with an error in a change of 23%, against a bar of 9% and 39% for predicting no change", "least_change_taken_as_resolved": "26%"}, "mean bond length": {"bar": "missed, with an error in a change of 2.7% among films, against a bar of 2% and 22% for predicting no change", "least_change_taken_as_resolved": "4%"}, "mean coordination number": {"bar": "missed, with an error in a change of 13% (15% among films), against a bar of 10% and 69% for predicting no change", "least_change_taken_as_resolved": "17%"}}}, "density_g_per_cm3": {"mean": 7.294, "standard_error": 0.074, "cells": 6}, "youngs_modulus_gpa": {"mean": 88.935, "standard_error": 4.486, "cells": 6}, "refractive_index": {"mean": 2.099, "standard_error": 0.014, "cells": 4}, "static_dielectric_constant": {"mean": 18.837, "standard_error": 0.961, "cells": 4}, "tauc_gap_ev": {"mean": 4.1, "standard_error": 0.098, "cells": 4}, "mean_coordination": {"mean": 5.316, "standard_error": 0.074, "cells": 6}, "mean_bond_length_angstrom": {"mean": 2.03, "standard_error": 0.004, "cells": 6}, "formation_energy_ev_per_atom": {"mean": -2.607, "standard_error": 0.008, "cells": 6}, "reuss_lower_bound_on_youngs_modulus_gpa": 82.764, "neighbours": {"Hf": {"O": {"number": 6.41, "median_distance_angstrom": 2.111}}, "O": {"Hf": {"number": 1.205, "median_distance_angstrom": 2.111}, "Ta": {"number": 0.648, "median_distance_angstrom": 1.976}, "Te": {"number": 0.658, "median_distance_angstrom": 1.932}}, "Ta": {"O": {"number": 5.848, "median_distance_angstrom": 1.976}}, "Te": {"O": {"number": 3.792, "median_distance_angstrom": 1.932}}}, "spectrum": {"note": "Near and below the gap it includes the defect states that so fast a quench leaves.", "photon_energy_ev": [3.1, 3.6, 4.1, 4.6, 5.1, 5.6, 6.1, 6.6, 7.1], "epsilon_2": [0.0, 0.0, 0.037, 0.372, 1.235, 2.36, 3.627, 4.701, 5.142]}, "notes_on_the_results": {"remarks": ["HSE06's highest filled and lowest empty levels at Γ, which may be a defect's, lie 4.15, 4.32, 3.87, 4.45 eV apart in the cells. It puts the six levels on each side of the gap 0.98 eV further apart, on average, than r²SCAN does.", "Tauc's line is fitted to the cells' mean r²SCAN spectrum of independent electrons, raised by that much, where α is 30,000 to 200,000 cm⁻¹. α first reaches 10,000 cm⁻¹ at 4.25 eV and 100,000 cm⁻¹ at 5.05 eV.", "The cells' own indices are 2.102, 2.137, 2.078, 2.078, and those cells' mean density is 7.311 g/cm³."]}, "run_times": ["melt and quench on the learned potential PET-MAD-S 1.6 (with VASP's single points, to correct its pressure), 6 runs (96 to 103 atoms): 6,931 to 12,001 s each on 4 vCPUs (AMD EPYC).", "r²SCAN+rVV10 relaxation in VASP, 6 runs (96 to 103 atoms): 435 to 1,520 s each on 16 vCPUs (AMD EPYC).", "r²SCAN response to a field in VASP, 4 runs (96 to 103 atoms): 995 to 2,765 s each on 16 vCPUs (AMD EPYC, Intel Xeon).", "r²SCAN+rVV10 force constants in VASP, 4 runs (96 to 103 atoms): 605 to 895 s each on 16 vCPUs (AMD EPYC, Intel Xeon).", "r²SCAN+rVV10 elastic constants in VASP, 6 runs (96 to 103 atoms): 1,066 to 1,827 s each on 16 vCPUs (AMD EPYC).", "HSE06 levels in VASP, 4 runs (96 to 103 atoms): 241 to 293 s each on 16 vCPUs (AMD EPYC, Intel Xeon).", "r²SCAN optical spectrum in VASP, 4 runs (96 to 103 atoms): 460 to 1,073 s each on 16 vCPUs (AMD EPYC, Intel Xeon)."]}